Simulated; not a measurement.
{"formula": "Pt2AuZn", "space_group": "R-3m", "property": "orbital make-up of the electronic states", "method": {"name": "r²SCAN, with Löwdin's projections of the states", "program": "our DFT code", "known_error": "In our tests on 61 crystals, our DFT code and VASP agreed within 0.05 eV on a centre and 1 point on a share nine times in ten, but another choice of orbitals often changes a share by 10 to 60% of itself, and typically moves a centre by 0.1 eV, or by 0.3 for an early metal's d and 0.7 for a metal's p."}, "notes": ["Our DFT code projects the states on free atoms' orbitals, made orthogonal by Löwdin's method, and our own script averages over energy, so counts and shares are approximate.", "A shell's centre is the mean energy of the middle 80% of its filled states, over all its element's atoms, and its marks are the means around their 10% and 90% points. Its count includes its share of the bonds, so a formally empty shell has one too.", "In our tests against measurement (in arXiv:1505.05245 and arXiv:2007.11150), r²SCAN put the d states of Zn and Cd 1.6 to 3.2 eV too high.", "Energies are from the Fermi level, and states are counted down to −12 eV, or −17 for Zn 3d. A shell may have gaps between its marks, so its centre is a mean and needn't be a level. Weight in a distant band can pull a mark far out, and the centre too.", "Densities of states are of both spins, and are converged to about 5%, except beside narrow peaks and in dips. Those at the Fermi level are averaged over about 0.1 eV, so beside a steep edge they take in its tail.", "The rest of the states lies in shells that aren't named, such as most elements' outer s, or in no orbital, as between the atoms. Most metals' empty p shells aren't projected on, so their neighbours' counts and shares take in part of that weight.", "These states are calculated without spin–orbit coupling, which would split Au 5d and Pt 5d."], "structure": {"cell": {"a": 2.822, "c": 26.812}, "sites": [["Pt", "6c", 0, 0, 0.2422], ["Au", "3a", 0, 0, 0], ["Zn", "3b", 0, 0, 0.5]], "relaxed_in": "r²SCAN", "starting_structure": "a calculated one from the Alexandria database"}, "values": {"filled_shells": {"Pt 5d": {"electrons_per_atom": 9.2, "centre_eV": -3.23, "lower_mark_eV": -5.9, "upper_mark_eV": -1.2}, "Au 5d": {"electrons_per_atom": 9.7, "centre_eV": -4.33, "lower_mark_eV": -6.4, "upper_mark_eV": -1.9}, "Zn 3d": {"electrons_per_atom": 10.0, "centre_eV": -7.54, "lower_mark_eV": -8.0, "upper_mark_eV": -6.4}}, "states_at_the_fermi_level_per_eV_per_atom": 0.43, "mean_states_per_eV_per_atom_in_ranges_from_the_fermi_level": {"−1.5 to 0 eV": 0.69, "−0.3 to 0 eV": 0.42, "0 to 0.3 eV": 0.41, "0 to 1.5 eV": 0.34}, "shares_at_the_fermi_level_percent": {"Pt 5d": 65, "Au 5d": 5, "Zn 3d": 1, "the rest": 29}, "states_at_the_fermi_level_per_eV_per_atom_of_its_element": {"Pt 5d": 0.55, "Au 5d": 0.088, "Zn 3d": 0.01}}, "ground_state": {"method": "r²SCAN", "program": "our DFT code", "energy_above_hull_meV_per_atom": 61, "magnetic_order": "none"}, "notes_on_the_results": {"notes": ["Within 1.5 eV of the Fermi level the density of states, per eV and atom and averaged over about 0.1 eV, is highest (1.94) at the lower end of that range. Within 1.5 eV of the Fermi level it is lowest (0.29) at the upper end of that range."]}, "run_times": {"this_property": ["Our DFT code, r²SCAN single point with density of states (4 atoms, 14×14×14 k-mesh, 27×27×27 k-mesh for the density of states): 49 s on 16 vCPUs (Intel Xeon)."]}}